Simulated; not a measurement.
{"formula": "TiSb(PO4)3", "space_group": "R3c", "property": "phonon spectrum", "method": {"name": "harmonic phonons by finite displacements in r²SCAN", "program": "Our DFT code for the forces and phonopy 4.13 for the interpolation, with our own scripts for the force constants and sums", "known_error": "In our tests of r²SCAN, 11 of 136 crystals with a measured structure had an imaginary mode, and in 7 crystals whose lowest mode was at 20i to 73i cm⁻¹, VASP's lay within 9 cm⁻¹ of it."}, "notes": ["The force constants are from frozen waves at 4 distinct wavevectors, on a superlattice that is at least 17 Å across.", "The LO–TO splitting is from Born charges and ε∞ found by perturbation theory in our DFT code with r²SCAN.", "The zone's boundary is listed only where a wave doubles the cell.", "The dispersion's lines are in the reciprocal axes of the conventional cell, and run from Γ up to the wave that doubles the primitive cell. A point with * is interpolated, which is least sure for the lowest branches, and can make a real mode imaginary. At ζ = 0 the longitudinal modes have their shift for that direction. Only the lowest and the highest modes are listed, and … stands for the rest.", "A negative frequency is an imaginary one.", "Wavevectors q are in the reciprocal axes of the conventional cell.", "The values leave out spin–orbit coupling.", "The remaining notes are on the crystal's structure and ground state.", "In a wide-gap oxide of Ti, V, Nb, Ta, Mo or W, the gap in r²SCAN is typically 0 to 15% below the measured edge of absorption, by our tests."], "caution": "Some of these results are doubtful; see the notes after them.", "structure": {"cell": {"a": 8.542, "c": 21.921}, "sites": [["Ti", "6a", 0, 0, 0.0019], ["Sb", "6a", 0, 0, 0.2169], ["P", "18b", 0.0498, 0.3804, 0.277], ["O", "18b", 0.0246, 0.1951, 0.555], ["O", "18b", 0.0323, 0.1926, 0.2715], ["O", "18b", 0.1679, 0.4568, 0.3351], ["O", "18b", 0.1623, 0.4682, 0.6204]], "relaxed_in": "r²SCAN", "starting_structure": "a calculated one from the Materials Project"}, "values": {"has_imaginary_modes": true, "most_imaginary_frequency_cm-1": -76, "most_imaginary_at": "Γ", "highest_frequency_cm-1": 1284, "optical_frequencies_at_gamma_cm-1": [-76, -28, -28, 103, 103, 116, 116, 116, 136, 148, 148, 163, 167, 172, 172, 174, 180, 191, 191, 203, 203, 213, 222, 222, 249, 249, 251, 255, 255, 258, 277, 278, 278, 302, 314, 314, 319, 336, 336, 344, 344, 359, 359, 366, 376, 410, 410, 412, 413, 413, 417, 417, 434, 435, 435, 448, 461, 533, 533, 547, 547, 548, 559, 574, 574, 576, 595, 595, 598, 613, 629, 629, 662, 662, 672, 956, 956, 1004, 1004, 1016, 1029, 1029, 1039, 1039, 1062, 1064, 1064, 1065, 1077, 1077, 1092, 1092, 1098, 1102, 1102, 1121, 1199, 1245, 1284], "frequencies_at_zone_boundary_cm-1": {"q = (1/2, 0, 1/2)": [-44, -44, 41, 41, 69, 69, 105, 105, 110, 110, 116, 116, 145, 145, 164, 164, 167, 167, 193, 193, 199, 199, 202, 202, 218, 218, 230, 230, 238, 238, 258, 258, 264, 264, 274, 274, 310, 310, 322, 322, 336, 336, 353, 353, 365, 365, 393, 393, 406, 406, 411, 411, 421, 421, 429, 429, 439, 439, 446, 446, 544, 544, 557, 557, 564, 564, 570, 570, 580, 580, 587, 587, 637, 637, 644, 644, 662, 662, 978, 978, 983, 983, 1031, 1031, 1035, 1035, 1059, 1059, 1062, 1062, 1071, 1071, 1096, 1096, 1099, 1099, 1109, 1109, 1211, 1211, 1270, 1270], "q = (0, 0, 3/2)": [-38, -38, 72, 72, 72, 72, 108, 108, 108, 108, 124, 124, 139, 139, 139, 139, 167, 167, 193, 193, 205, 205, 205, 205, 217, 217, 238, 238, 238, 238, 263, 263, 263, 263, 276, 276, 317, 317, 318, 318, 318, 318, 357, 357, 357, 357, 402, 402, 404, 404, 404, 404, 428, 428, 428, 428, 432, 432, 459, 459, 553, 553, 553, 553, 558, 558, 575, 575, 575, 575, 585, 585, 648, 648, 648, 648, 653, 653, 978, 978, 978, 978, 1035, 1035, 1035, 1035, 1044, 1044, 1071, 1071, 1071, 1071, 1098, 1098, 1098, 1098, 1112, 1112, 1202, 1202, 1276, 1276], "q = (0, 1/2, 1)": [15, 37, 50, 74, 78, 79, 83, 88, 91, 104, 115, 122, 127, 127, 139, 145, 150, 156, 171, 181, 184, 199, 207, 219, 220, 237, 240, 243, 249, 253, 255, 259, 262, 277, 293, 299, 306, 310, 311, 328, 330, 337, 344, 352, 362, 365, 373, 376, 404, 409, 413, 414, 415, 426, 430, 434, 434, 442, 444, 447, 536, 542, 544, 550, 563, 566, 572, 573, 578, 587, 589, 596, 628, 631, 646, 656, 658, 660, 956, 985, 997, 1010, 1019, 1024, 1036, 1036, 1044, 1054, 1062, 1070, 1071, 1076, 1095, 1096, 1102, 1104, 1106, 1107, 1207, 1207, 1268, 1275]}, "dispersion_cm-1": {"(ζ, 0, 0)": {"ζ = 0": [-76, -28, -27, 0, 0, 0, 103, 103, 116, 116, 116, 136, 148, 149, 163, 167, 172, 172, "…", 1121, 1199, 1233, 1245, 1284], "ζ = 3/4*": [-52, -17, 57, 57, 70, 78, 85, 93, 111, 111, 126, 126, 131, 148, 148, "…", 1114, 1203, 1205, 1270, 1276], "ζ = 3/2": [15, 37, 50, 74, 78, 79, 83, 88, 91, 104, 115, 122, 127, 127, 139, "…", 1107, 1207, 1207, 1268, 1275]}, "(ζ, ζ, 0)": {"ζ = 0": [-76, -28, -27, 0, 0, 0, 103, 103, 116, 116, 116, 136, 148, 149, 163, 167, 172, 172, "…", 1121, 1199, 1233, 1245, 1284], "ζ = 1/3*": [-38, -30, 44, 49, 58, 72, 80, 98, 108, 112, 117, 123, 134, 144, 151, "…", 1108, 1208, 1213, 1269, 1271], "ζ = 1/2": [15, 37, 50, 74, 78, 79, 83, 88, 91, 104, 115, 122, 127, 127, 139, "…", 1107, 1207, 1207, 1268, 1275]}, "(0, 0, ζ)": {"ζ = 0": [-76, -28, -28, 0, 0, 0, 103, 103, 116, 116, 117, 136, 148, 148, 163, 167, 172, 172, 174, 181, 191, 191, 203, 203, "…", 1120, 1191, 1199, 1272, 1284], "ζ = 3/4*": [-66, 29, 29, 29, 60, 60, 93, 93, 105, 119, 119, 144, 144, 146, 156, 165, 167, 167, 179, 189, 189, 196, "…", 1118, 1195, 1202, 1272, 1282], "ζ = 3/2": [-38, -38, 72, 72, 72, 72, 108, 108, 108, 108, 124, 124, 139, 139, 139, 139, 167, 167, 193, 193, 205, 205, 205, 205, 217, 217, 238, 238, 238, 238, 263, 263, 263, 263, 276, 276, 317, 317, 318, 318, 318, 318, 357, 357, 357, 357, "…", 1071, 1071, 1071, 1071, 1098, 1098, 1098, 1098, 1112, 1112, 1202, 1202, 1276, 1276]}}, "density_of_states": {"bin_width_cm-1": 100, "percent_of_modes": [6, 14, 14, 12, 12, 12, 6, 0, 0, 3, 13, 3, 4], "percent_imaginary": 1.7}, "mean_frequency_cm-1": null, "zero_point_energy_meV_per_atom": null, "vibrational_entropy_J_per_K_mol_atoms": null, "isochoric_heat_capacity_J_per_K_mol_atoms": null}, "ground_state": {"method": "r²SCAN", "program": "our DFT code", "energy_above_hull_meV_per_atom": 0, "magnetic_order": "none"}, "notes_on_the_results": {"notes": ["There are imaginary modes at 3 of the 4 wavevectors that were calculated. The lowest calculated mode is 76i cm⁻¹ at Γ. It has 98% of its kinetic energy on O, and moves the atoms mostly perpendicular to c. O moves furthest. So the crystal would distort at 0 K, unless zero-point motion prevents it. Heat can make such a structure stable, which harmonic phonons can't show.", "The optical frequencies at Γ are without the shift of the longitudinal modes, which takes none above the highest.", "The sums over the modes don't count as values, since they need every mode to be real. With every imaginary mode, which is 1.7% of all, taken as a real one of the same size, the sums over the zone give a mean frequency of 510 cm⁻¹, a zero-point energy of 94.8 meV per atom, and at 298 K an entropy of 16.7 and a heat capacity of 15.9 J/(K·mol of atoms). The lowest gap in the spectrum runs from 466 to 533 cm⁻¹."]}, "run_times": {"this_property": ["Our DFT code, r²SCAN single point (34 atoms, 4×4×4 k-mesh): 34 s on 4 vCPUs (AMD EPYC).", "Our DFT code, r²SCAN single point, 153 runs: from 18 s (34 atoms, 4×4×4 k-mesh) to 98 s (68 atoms, 32 k-points) on 16 vCPUs, summing to 1.8 h.", "Our DFT code, r²SCAN DFPT permittivity and Born charges with their ground state (34 atoms, 3×3×3 k-mesh, further k-points of its own for the field's response): 25 s on 16 vCPUs (AMD EPYC).", "phonopy, phonon spectrum and thermal properties from given force constants (34 atoms): 28 s on 4 vCPUs (Intel Xeon).", "phonopy, phonon density of states from given force constants (34 atoms): 10 s on 4 vCPUs (Intel Xeon).", "phonopy, phonon dispersion from given force constants (34 atoms): 2 s on 4 vCPUs (Intel Xeon).", "Together these used 30 vCPU-hours."]}}